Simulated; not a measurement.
{"formula": "Ni0.25Mg0.75PdF6", "space_group": "R-3", "property": "random alloy", "of": {"alloy": "Ni1-xMgxPdF6", "x": 0.75}, "method": {"name": "r²SCAN+U (U = 2.4 eV on Ni) on a special quasirandom cell of 128 atoms, at 0 K and without the entropy of mixing; the gap is HSE06's without spin–orbit coupling, from that cell's highest filled level to its lowest empty one", "program": "The DFT code, and icet 4.0 for the arrangement", "known_error": "In our tests on 44 magnetic insulators of 3d metals, HSE06 missed the measured gap, mostly an edge of absorption, by 0.7 eV on average, and was usually too wide."}, "notes": ["The gap is that of one small arrangement, whose outermost levels may lie on a few atoms, so it can differ in a larger cell.", "In our tests two codes' mixing energies differed by up to 1.3 meV per atom, which here would be 0.06 eV in the interaction parameter.", "r²SCAN+U can choose the wrong magnetic order for an end member, or give one to a crystal that really has none.", "The cell holds only 4 Ni atoms, so it is a rough stand-in for a random alloy.", "The distances are means over each shared site's 6 nearest atoms."], "structure": {"cell": {"a": 4.936, "c": 13.546}, "sites": [[{"Ni": 0.25, "Mg": 0.75}, "3a", 0, 0, 0], ["Pd", "3b", 0, 0, 0.5], ["F", "18f", -0.0087, 0.3517, 0.7512]], "relaxed_in": "r²SCAN+U", "starting_structure": "one between the relaxed NiPdF6 and MgPdF6, both begun in the structure of NiPdF6, which is a calculated one from the Materials Cloud three-dimensional crystals database, as copied in the data set Massive Atomic Diversity"}, "values": {"band_gap_eV": 3.52, "mixing_energy_meV_per_atom": 0.3, "interaction_parameter_eV_per_shared_site": 0.011, "formation_energy_eV_per_atom": -2.231, "net_spin_moment_μB_per_atom": 0.06, "mean_sizes_of_spin_moments_in_atomic_spheres_μB": {"Ni": 1.73}, "density_g_per_cm3": 4.41, "volume_Å3_per_atom": 11.91, "volume_above_vegards_law_percent": -0.1, "mean_nearest_neighbour_distances_Å": {"Ni–F": 1.99, "Mg–F": 1.99}}, "ground_state": {"method": "r²SCAN+U", "program": "dft", "energy_above_hull_meV_per_atom": 0}, "notes_on_the_results": {"notes": ["The cell's spins were started in the ferromagnetic order that was found for NiPdF6. No other start was tried, so a lower state may exist, and a real alloy's spins may be disordered. The mixing energy is taken from each end member's own lowest state, which for MgPdF6 has no moments.", "The structure is the supercell's average, in NiPdF6's symmetry, and the atoms lie up to 0.03 Å from its sites. A learned potential took the relaxation's first steps, and DFT finished it.", "The formation energy is relative to hcp Mg, Ni's fitted energy, fcc Pd (ferromagnetic in r²SCAN, unlike the real metal; the moments lower that metal by about 10 meV per Pd atom) and F₂'s fitted energy."]}, "run_times": {"this_property": ["r²SCAN+U single point, 8 runs: from 5 s (8 atoms, 100 k-points, light settings) to 22 s (8 atoms, 8×8×8 k-mesh, spin-polarised) on 4 vCPUs (AMD EPYC), summing to 92 s.", "r²SCAN+U single point, 5 runs (spin-polarised): from 6 s (16 atoms, 64 k-points, light settings) to 54 s (32 atoms, 128 k-points) on 16 vCPUs (AMD EPYC), summing to 1.8 min.", "r²SCAN+U relaxation (8 atoms, 98 k-points, spin-polarised, 7 steps): 17 s on 4 vCPUs (AMD EPYC).", "r²SCAN+U single point with band energies, 3 runs (8 atoms, 8×8×8 k-mesh, spin-polarised): from 7 s (bands at 48 k-points) to 9 s (bands at 38 k-points) on 16 vCPUs (AMD EPYC), summing to 25 s.", "The learned potential PET-MAD, first guess at the structure, which DFT may not use (8 atoms): 10 s on 4 vCPUs (Intel Xeon).", "r²SCAN single point, 2 runs (8 atoms): 7 s (432 k-points) and 8 s (100 k-points, spin-polarised) on 4 vCPUs (AMD EPYC).", "r²SCAN relaxation (8 atoms, 100 k-points, 6 steps): 9 s on 4 vCPUs (AMD EPYC).", "r²SCAN single point with band energies, 3 runs (8 atoms, 432 k-points): from 8 s (bands at 38 k-points) to 11 s (bands at 138 k-points) on 4 vCPUs (AMD EPYC), summing to 28 s.", "The learned potential PET-OMat, relaxations of the shaken end members, with the choice of their supercell (128 atoms): 54 s on 4 vCPUs (AMD EPYC).", "icet and the learned potential PET-OMat, search for a special quasirandom structure, and its relaxation to start DFT from (128 atoms): 43 s on 4 vCPUs (AMD EPYC).", "r²SCAN+U relaxation (128 atoms, 8 k-points, spin-polarised, 6 steps): 4.5 min on 16 vCPUs (AMD EPYC).", "r²SCAN+U single point (128 atoms, 3×3×3 k-mesh, spin-polarised): 6.4 min on 16 vCPUs (AMD EPYC).", "r²SCAN+U single point with band energies, 2 runs (128 atoms, 3×3×3 k-mesh, spin-polarised): 7.9 min (bands at 8 k-points) and 22 min (bands at 52 k-points) on 16 vCPUs.", "HSE06 single point (128 atoms, 8 k-points, spin-polarised): 10 min on 32 vCPUs (AMD EPYC).", "Together these used 17 vCPU-hours.", "Its runs, timed or not, include those on its pure end members."]}}